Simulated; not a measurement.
{"formula": "Y2CuO4", "space_group": "I4/mmm", "property": "electric field gradients and quadrupole couplings", "method": {"name": "r²SCAN+U (U = 3 eV on Cu)", "program": "dft", "known_error": "In our tests on 74 crystals, none a known magnet or with a U, 83 quadrupole couplings lay typically 10% from the measured ones, but small ones can be far off, and in four salts with nearly degenerate d orbitals Fe's Mössbauer splittings were mostly 1.6 to 3 times too large."}, "notes": ["The gradients are for atoms at rest. Vzz is the tensor's principal value of largest size. A coupling is the size of eQVzz/h, for the isotope's tabulated quadrupole moment Q (Stone, IAEA, INDC(NDS)-0833, 2021). A site's number counts its element's sites in the structure's order.", "The gradients are those of the magnetic state, whose order, uneven filling of the orbitals or slight distortion can give a site a gradient or an asymmetry that the structure's symmetry forbids. Where it makes a site's atoms differ, the largest is given. An NQR line leaves out the hyperfine field of that order, which would split it.", "The remaining notes are on the crystal's structure and ground state.", "In our tests on ten oxides and oxychlorides of divalent Cu, the gap in r²SCAN with a U missed measured ones by 0.4 eV on average, and was from 1.0 too narrow to 0.4 too wide.", "r²SCAN+U can choose the wrong magnetic order, or give one to a crystal that really has none."], "caution": "The crystal's structure or ground state is in some doubt; see the notes after the results.", "structure": {"cell": {"a": 3.854, "c": 11.607}, "sites": [["Y", "4e", 0, 0, 0.3488], ["Cu", "2a", 0, 0, 0], ["O", "4c", 0, 0.5, 0], ["O", "4d", 0, 0.5, 0.25]], "relaxed_in": "r²SCAN+U (U = 3 eV on Cu)", "starting_structure": "a calculated one from the Open Quantum Materials Database"}, "values": {"sites": {"Y": {"Vzz_1e21_V_per_m2": 2.91, "asymmetry": 0.0}, "Cu": {"Vzz_1e21_V_per_m2": -4.22, "asymmetry": 0.0, "Vzz_axis": "along c", "isotope": "63Cu", "quadrupole_coupling_size_MHz": 22.4, "highest_NQR_line_MHz": 11.2}, "O1": {"Vzz_1e21_V_per_m2": 10.4, "asymmetry": 0.17, "isotope": "17O", "quadrupole_coupling_size_MHz": 6.43, "highest_NQR_line_MHz": 1.92}, "O2": {"Vzz_1e21_V_per_m2": 0.59, "asymmetry": 0.0, "isotope": "17O", "quadrupole_coupling_size_MHz": 0.364, "highest_NQR_line_MHz": 0.109}}}, "ground_state": {"method": "r²SCAN+U", "program": "dft", "energy_above_hull_meV_per_atom": 37, "magnetic_order": "antiferromagnetic"}, "notes_on_the_results": {"notes": ["By Löwdin's projections, Cu's d orbitals hold 9.33 electrons, and dxy + dx²−y² − (dxz + dyz)/2 − dz² is −0.53, with z along the axis of Vzz. These counts move charge from anions to cations, so they compare only between sites with like neighbours, and to about 0.03 electron. A positive imbalance makes Vzz more positive, but uneven p orbitals, which aren't counted, often outweigh it.", "The remaining notes are on the crystal's structure and ground state.", "Another structure of this formula, one from the Materials Project in space group Cmce, lies 14 meV per atom below the crystal.", "The electrons with a U may settle in several states, and this is the lowest that a search found in this cell."]}, "run_times": {"this_property": ["r²SCAN+U single point with electric field gradients (14 atoms, 256 k-points, spin-polarised): 13 s on 16 vCPUs (AMD EPYC).", "r²SCAN+U single point (14 atoms, 256 k-points, spin-polarised): 15 s on 16 vCPUs (AMD EPYC).", "Together these used 7.5 vCPU-minutes."]}}